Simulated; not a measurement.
{"formula": "GdPtGe", "space_group": "Pnma", "property": "magnetic moments under pressure", "method": {"name": "r²SCAN, from cells of slightly less and more volume with the shape and atoms relaxed, at 0 K", "program": "dft", "known_error": "In our tests of r²SCAN on three strongly magnetic metals, the net moment's fall with pressure was within 12% of the measured one in two of them, but three times too small in YFe₂, and in 29 crystals whose d ln m/d ln V was 1 or more, another meta-GGA found no magnetic order in half, and typically differed by a factor of two in the rest."}, "notes": ["The values leave out spin–orbit coupling.", "The remaining notes are on the crystal's structure and ground state.", "A real form can lie above another if it is made at high pressure or temperature. DFT can also misrank two forms, as r²SCAN puts rutile above anatase, and hcp Co above bcc.", "r²SCAN can choose the wrong magnetic order in a metal."], "caution": "The crystal's structure or ground state is in some doubt; see the notes after the results.", "values": {"log_moment_slope_with_log_volume": 0.0, "hydrostatic_bulk_modulus_GPa": 124}, "structure": {"cell": {"a": 7.117, "b": 4.384, "c": 7.607}, "sites": [["Gd", "4c", 0.004, 0.25, 0.2045], ["Pt", "4c", 0.2956, 0.25, 0.916], ["Ge", "4c", 0.1888, 0.25, 0.5881]], "relaxed_in": "r²SCAN", "starting_structure": "a calculated one from the Materials Project"}, "ground_state": {"method": "r²SCAN", "program": "dft", "energy_above_hull_meV_per_atom": 14, "magnetic_order": "antiferromagnetic", "kind_of_order_is_decided_in_this_method": false}, "notes_on_the_results": {"notes": ["With 2% less and more volume (steps of 0.02 in ln V), and the shape and atoms relaxed, in the same magnetic order, the pressure changes by +2.59 and −2.35 GPa, which is a bulk modulus of 124 GPa. Each 1% of volume changes a by 0.47%, b by 0.26% and c by 0.26%.", "The integral of the spin density's size, which is 2.43 μB per atom, changes by 0.00% when squeezed and by 0.00% when stretched, so d ln m/d ln V is 0.00.", "The remaining notes are on the crystal's structure and ground state.", "The crystal lies 14 meV per atom above another structure of this formula, one built by analogy with a form of SmPtGe, in space group Pmmn.", "The magnetic order is undecided, since the lowest states are too close to rank with confidence."]}, "run_times": {"this_property": ["r²SCAN relaxation in a fixed cell, 7 runs (24 atoms, 200 k-points, spin-polarised, 3 steps): 3.2 to 4.2 min each on 16 vCPUs (AMD EPYC), summing to 26 min."]}}